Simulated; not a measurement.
{"formula": "K3La2PrS6", "space_group": "C2/m", "property": "band gap", "method": {"name": "HSE06, without phonons or spin–orbit coupling", "program": "our DFT code", "known_error": "In our tests on six semiconductors with 4f electrons in the core, HSE06's gap was narrower than the measured one, mostly an edge of absorption, by 0.35 eV on average and by up to 0.6."}, "notes": ["HSE06's band edges were sought on its k-mesh, at points where the ground state's bands lie at or near their edges, and where its own levels pointed to a narrower gap. So a place that symmetry doesn't fix is usually taken from those bands, and is only rough.", "Real 4f levels can lie within the gap, and absorb light below it.", "Coordinates of k are in the reciprocal axes of the conventional cell.", "The remaining notes are on the crystal's structure and ground state.", "Pr is calculated as trivalent, with its 4f electrons held in the core, so their moment and levels are left out. Its PAW file is pslibrary's, regenerated with an added f projector that was set by agreement with VASP."], "values": {"band_gap_eV": 3.36, "gap_type": "indirect", "valence_top_at": "Γ", "conduction_bottom_at": "zone-boundary point k = (1, 0, 0)", "least_direct_gap_eV": 3.48, "least_direct_gap_at": "near k = (0.5, 0, 0)"}, "structure": {"cell": {"a": 19.02, "b": 4.25, "c": 8.77, "beta": 105.8}, "sites": [["K", "2a", 0, 0, 0], ["K", "4i", 0.3334, 0, 0.667], ["La", "4i", 0.334, 0, 0.168], ["Pr", "2c", 0, 0, 0.5], ["S", "4i", 0.1574, 0, 0.6022], ["S", "4i", 0.1751, 0, 0.0621], ["S", "4i", 0.4925, 0, 0.2727]], "relaxed_in": "r²SCAN+rVV10", "starting_structure": "a calculated one from the Alexandria database"}, "ground_state": {"method": "r²SCAN+rVV10", "program": "our DFT code", "energy_above_hull_meV_per_atom": 0, "band_gap_eV": 2.79, "magnetic_order_without_4f_moments": "none"}, "run_times": {"this_property": ["Our DFT code, HSE06 single point with band energies (12 atoms, 36 k-points, bands at 6 k-points): 3.9 min on 16 vCPUs (Intel Xeon)."]}}